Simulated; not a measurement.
{"formula": "Lu2Zr2O7", "space_group": "C2/m", "property": "Seebeck coefficient against doping and temperature", "of": {"carriers": "holes"}, "method": {"name": "Boltzmann equation at a constant relaxation time, on r²SCAN's bands with spin–orbit coupling", "program": "The DFT code and BoltzTraP2 26.3.1", "known_error": "In our only tests with gaps over 1 eV in r²SCAN, on three oxides and TiCoSb, whose gaps reach 2.2 eV, it fell short of all 14 measured coefficients, typically by a third."}, "notes": ["r²SCAN puts lutetium's filled 4f level too high, which may make the holes too heavy. In our tests on 66 wide-gap oxides of Lu, their conductivity mass in r²SCAN was typically 1.5 times that on HSE06's bands, and in 20 it was over twice that.", "BoltzTraP2 interpolated the bands from 141 k-points that symmetry leaves distinct, and misses further points near the edges by about 1 meV.", "Each mass is that of one parabolic band with as many holes and the same conductivity or Seebeck coefficient.", "The values without an axis are for grains of all orientations side by side. In so low a symmetry the axes are the conductivity's principal ones, which are found anew at each doping and temperature.", "While one sign of carrier conducts, the coefficient depends on how the relaxation time changes with energy, and not on its length. The second set of values has scattering in proportion to the density of states, which in doped crystals missed measurements by more, nearly always falling short, and sometimes had the wrong sign.", "Doping only moves the Fermi level in the static crystal's bands, which is crude at 10²¹ per cm³. Phonon drag and polarons are left out, and whether the crystal can be so doped or so heated isn't calculated.", "The remaining notes are on the crystal's structure and ground state.", "The gap in r²SCAN is typically 20 to 30% too narrow, by our tests."], "caution": "Some of these results are doubtful; see the notes after them.", "structure": {"cell": {"a": 6.856, "b": 9.274, "c": 5.538, "beta": 100}, "sites": [["Lu", "4g", 0, 0.3102, 0], ["Zr", "4i", 0.2572, 0, 0.3993], ["O", "2c", 0, 0, 0.5], ["O", "4i", 0.4422, 0, 0.7356], ["O", "8j", 0.2323, 0.1775, 0.1991]], "relaxed_in": "r²SCAN", "starting_structure": "a calculated one from the Alexandria database"}, "values": {"net_doping_per_cm3": [1e+18, 1e+19, 1e+20, 1e+21], "seebeck_coefficient_microvolt_per_K": {"300 K": [686, 488, 296, 135], "600 K": [794, 596, 398, 207], "900 K": [846, 647, 449, 254]}, "seebeck_coefficient_with_scattering_by_density_of_states_microvolt_per_K": {"300 K": [596, 398, 205, 40], "600 K": [711, 513, 316, 127], "900 K": [775, 577, 379, 185]}, "seebeck_coefficient_by_axis_microvolt_per_K": {"best conducting": {"300 K": [664, 466, 274, 130], "600 K": [786, 587, 390, 201], "900 K": [838, 639, 441, 245]}, "second": {"300 K": [689, 491, 297, 114], "600 K": [778, 579, 382, 190], "900 K": [833, 634, 436, 242]}, "third": {"300 K": [752, 554, 360, 182], "600 K": [834, 635, 437, 241], "900 K": [874, 675, 477, 280]}}, "conductivity_over_relaxation_time_1e18_per_ohm_m_s": {"300 K": [0.0064, 0.064, 0.61, 4.7], "600 K": [0.0032, 0.032, 0.32, 2.8], "900 K": [0.0021, 0.021, 0.2, 1.9]}, "conductivity_over_relaxation_time_by_axis_1e18_per_ohm_m_s": {"best conducting": {"300 K": [0.0092, 0.092, 0.87, 6.1], "600 K": [0.0041, 0.041, 0.41, 3.5], "900 K": [0.0026, 0.026, 0.25, 2.3]}, "second": {"300 K": [0.007, 0.07, 0.68, 4.9], "600 K": [0.0033, 0.033, 0.33, 2.7], "900 K": [0.002, 0.02, 0.2, 1.8]}, "third": {"300 K": [0.0028, 0.028, 0.29, 3.0], "600 K": [0.0022, 0.022, 0.22, 2.1], "900 K": [0.0017, 0.017, 0.16, 1.6]}}, "fermi_level_below_the_valence_band_top_eV": {"300 K": [-0.14, -0.08, -0.02, 0.05], "600 K": [-0.37, -0.25, -0.13, 0.0], "900 K": [-0.62, -0.44, -0.26, -0.07]}, "conductivity_mass_in_electron_masses": {"300 K": [4.4, 4.4, 4.6, 6.1], "600 K": [8.8, 8.8, 8.9, 10], "900 K": [14, 14, 14, 15]}, "seebeck_mass_in_electron_masses": {"300 K": [4.5, 4.5, 4.6, 5.3], "600 K": [5.1, 5.1, 5.1, 5.1], "900 K": [5.1, 5.1, 5.1, 5.0]}, "highest_power_factor_over_relaxation_time_1e10_W_per_m_K2_s": {"300 K": 8.6, "600 K": 12, "900 K": 12}, "doping_at_that_power_factor_per_cm3": {"300 K": 8e+20, "600 K": 1e+21, "900 K": 1e+21}, "seebeck_coefficient_at_that_power_factor_microvolt_per_K": {"300 K": 151, "600 K": 207, "900 K": 254}, "gap_of_these_bands_eV": 4.53}, "ground_state": {"method": "r²SCAN", "program": "dft", "energy_above_hull_meV_per_atom": 133, "magnetic_order": "none"}, "notes_on_the_results": {"notes": ["The bands have a gap of 4.53 eV, against a gap of 4.64 eV without spin–orbit coupling.", "Within 0.3 eV of their top, the valence bands have maxima at the zone-boundary point k = (0, 1, 0.5) (one valley), at a point near k = (0.18, 0.15, 0.26) (2 valleys, 0.18 eV lower), at a point near k = (0.56, 0, 0.08) (2 valleys, 0.19 eV lower), at a point near k = (0.67, 0, 0.01) (2 valleys, 0.27 eV lower) and further off at other points. Here k is in the reciprocal axes of the conventional cell. Valleys with a barrier of under 15 meV between them count as one.", "The highest power factor is sought among the dopings of 10¹⁷ to 10²¹ per cm³ that give the coefficient the carriers' own sign, and leave the Fermi level within 0.5 eV of the gap. At 600 and 900 K it is still rising at one of those limits.", "The remaining notes are on the crystal's structure and ground state.", "Another structure of this formula, one built by analogy with a form of Gd₂Zr₂O₇, in space group Fd-3m, lies 26 meV per atom below the crystal."]}, "run_times": {"this_property": ["r²SCAN+SOC single point with band energies, 3 runs (11 atoms, 60 k-points): from 11 s (bands at 14 k-points) to 23 s (bands at 89 k-points) on 16 vCPUs (AMD EPYC), summing to 54 s.", "BoltzTraP2, band interpolation and Boltzmann transport (11 atoms, 17 bands, 141 irreducible k-points): 7 s on 4 vCPUs (AMD EPYC).", "BoltzTraP2, band interpolation and search for valleys (11 atoms, 17 bands, 141 irreducible k-points): 3 s on 4 vCPUs (AMD EPYC).", "Together these used 15 vCPU-minutes."]}}